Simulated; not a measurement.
{"formula": "Li4Si2H", "space_group": "Cmmm", "property": "surface energy and work function", "of": {"face": "(0 0 1)", "terminations": ["LiSi2, with Li3H at 2.06 Å beneath it as cut", "Li3H, with LiSi2 at 2.06 Å beneath it as cut"]}, "method": {"name": "r²SCAN on a slab", "program": "dft", "known_error": "In our r²SCAN tests, work functions were 0.2 eV too low on average and up to 0.7 (37 faces of 16 crystals), and five elements' mean surface energies within 21% of measurement; compounds' are untested."}, "notes": ["The surface stress is rough: in our test on one face of a metal, it went from 0.8 to 1.9 N/m with the mesh and the thickness.", "The cut breaks 27.3 Li–Si (2.68 to 2.79 Å) and 4.5 Li–H (2.06 Å) bonds per nm², besides 9.1 Li–Si (3.01 Å) contacts, for the two new faces together.", "The slab's two sides differ, so its energy and stress are their means, and any pair of numbers is in the order of the terminations.", "The slab is bare and stoichiometric. A learned potential (PET-OMat) chose its cut and starting positions, from which r²SCAN relaxed it, with its middle held. A reconstruction may have been missed, and no other thickness was tried."], "structure": {"cell": {"a": 3.746, "b": 11.752, "c": 4.124}, "sites": [["Li", "2a", 0, 0, 0], ["Li", "2c", 0.5, 0, 0.5], ["Li", "4i", 0, 0.3317, 0], ["Si", "4j", 0, 0.1865, 0.5], ["H", "2b", 0.5, 0, 0]], "relaxed_in": "r²SCAN", "starting_structure": "a calculated one from the Open Quantum Materials Database", "slab": {"atoms": 28, "thickness_A": 16.5, "surface_cell": {"a": 3.75, "b": 6.17, "gamma": 107.7}}}, "values": {"mean_surface_energy_J_per_m2": 0.84, "work_function_eV": [4.03, 3.27], "mean_tensile_surface_stress_averaged_over_directions_N_per_m": 0.2, "outer_atoms_move_out_from_slab_middle_A": [{"Li": 0.28, "Si": -0.05}, {"Li": {"least": -0.38, "greatest": -0.09}, "H": -0.2}]}, "ground_state": {"method": "r²SCAN", "program": "dft", "energy_above_hull_meV_per_atom": 0, "magnetic_order": "none"}, "run_times": {"this_property": ["The learned potential PET-OMat, first guess at the structure, which DFT may not use (7 atoms): 6 s on 4 vCPUs (AMD EPYC).", "The learned potential PET-OMat, screening and relaxations of candidate slabs, 3 runs (at most 112 atoms): from 52 s (1 face) to 9.7 min (14 faces) on 16 vCPUs (AMD EPYC), summing to 11 min.", "r²SCAN relaxation in a fixed cell, 5 runs (cell with vacuum): from 20 s (21 atoms, 90 k-points, 6 steps) to 39 s (56 atoms, 25 k-points, 7 steps) on 16 vCPUs (AMD EPYC), summing to 2.3 min.", "r²SCAN single point, 10 runs: from 12 s (7 atoms, 2,400 k-points) to 59 s (56 atoms, 64 k-points, cell with vacuum) on 16 vCPUs (AMD EPYC), summing to 4.1 min.", "Together these used 4.8 vCPU-hours.", "These runs were for 5 cuts of its faces together."]}}